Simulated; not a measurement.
{"material": "A free film of tetragonal (P4₂/nmc) ZrO2 with (101) faces, 6 layers of cations thick, at its crystal's own lattice, bare, doped with 1 × (2 Sm for Zr and 1 O vacancy) in the cell", "series": ["A free film of tetragonal (P4₂/nmc) ZrO2 with (101) faces, 6 layers of cations thick, at its crystal's own lattice, bare, doped with 1 × (a dopant's neutral group) in the cell. What changes is the dopant.", "A free film of a compound in the phase tetragonal (P4₂/nmc) with (101) faces, 6 layers of cations thick, at its crystal's own lattice, bare, doped with 1 × (2 Sm for the host's cation and 1 O vacancy) in the cell. What changes is the compound.", "A free film of ZrO2, 6 layers of cations thick, with 4 in each, at its crystal's own lattice, doped with 1 × (2 Sm for Zr and 1 O vacancy) in the cell. What changes is the phase and its face."], "method": "Plane-wave PAW DFT in VASP 6.6.1, with static nuclei and a 600 eV cutoff, on a neutral periodic film of Zr22Sm2O47 with 14 Å of vacuum and a dipole correction. It was cut from the crystal's r²SCAN+rVV10 structure (indexed on a cell of 3.595, 3.595 and 5.204 Å at 90.0°, 90.0° and 90.0°), with a face of 7.189 × 7.275 Å at 60.4°. The 4f shell of Sm is held in the core. Energies are on a 1×2 k-mesh that is shifted off Γ. Levels are on a 2×2 one with Γ, which can miss a band's edge, and so are HSE06's energies, as differences from r²SCAN+rVV10's. One-shot HSE06 is HSE06's energy and levels on r²SCAN+rVV10's orbitals, without self-consistency. There is no vibrational energy, substrate or electrode. The cell has 24 cation sites, 4 in each layer, so the dopants aren't dilute. At each depth the learned potential PET-MAD, with an electrostatic term of ours, searched their sites and surroundings, from the undoped film's r²SCAN+rVV10 structure. The dopants stay in the named layers of cations, or for an anion beside them, and anything that only balances their charge may lie about a layer further. The middle is only 2 layers under a face's, so it isn't the bulk. It is both central layers, which dopants may share, so the sign of the vacuum's step there can depend on which the search took. r²SCAN+rVV10 relaxed the lowest few, with every atom free and steps from PET-MAD, and the other functionals' values are single points on the lowest that keeps the phase, or failing that the lowest. For the solution energy the undoped film takes up 2 cations of bixbyite Sm2O3 and gives off 2 cations of monoclinic ZrO2. By our own mark, a doped film keeps its phase if the bonds of the half of its cations that lie furthest from the dopants are, as vectors, within 0.16 Å of the undoped film's on average.", "known_errors": ["r²SCAN+rVV10's segregation energies, against 4 estimated from annealed surfaces (Y in ZrO2 and Al2O3, Ca in MgO and Mg in Al2O3): 143% off on average (our mark is 50%), and 3 are too large in size; 4 of 4 have the right sign. This missed our marks. Their trends across dopants, and the solution energies, are unchecked.", "The crystals' ionisation energies in HSE06, one-shot or self-consistent, against 9 from photoemission on oxides and GaN: 7% off on average (our mark is 10%), and 3 are too large in size; the changes between them are 71% off (mark 50%), and 24 of 27 go the right way. This missed our marks.", "A search with twice the effort, from another seed, found a lower form, by over 0.05 eV a cell, in 3 of 35 of the dopants' depths that keep their phase. The largest gain was 1.05 eV a cell, or 70% of their mean solution energy.", "In PBEsol, Quantum ESPRESSO's energies for each area differ from VASP's by 1.1% on average, in 82 of our bare films.", "On average over the 319 of our bare ZrO2 films that had both, one-shot HSE06 differs from self-consistent HSE06 by 0.2% in the energy for each area, +0.05 eV (+0.6%) in the ionisation energy and +0.12 eV (+2.4%) in the gap.", "A dopant's own empty level may be further off. One-shot gaps are wider than self-consistent ones by 10% in TiO2, 32% in CeO2, and within 5% of them in our other compounds that had both.", "A doped film often has several nearly tied forms, and which is lowest can change the vacuum's step by 1 eV, or as much as its whole size."], "doubts": ["Some of these results are doubtful; see the notes after them."], "thickness_at_the_crystal's_density_nm": 1.77, "segregation_energy_eV_per_Sm": {"about": "The film's energy with the dopants there, over that with them in its middle.", "in the top layer": {"r²SCAN+rVV10": -0.65, "r²SCAN": -0.638, "PBEsol": -0.554, "LDA": -0.56, "one-shot HSE06": -0.632, "methods_agree_on_the_sign": "yes"}, "in the second layer": {"r²SCAN+rVV10": -0.433, "r²SCAN": -0.431, "PBEsol": -0.383, "LDA": -0.38, "one-shot HSE06": -0.416, "methods_agree_on_the_sign": "yes"}}, "about_the_edges": "Against the vacuum beside each face. The film's own edges are its last filled and first empty levels, wherever in the film they lie.", "the_undoped_film's_own_edges_eV": {"r²SCAN+rVV10": {"top": {"ionisation_energy": 7.14, "electron_affinity": 2.93}, "bottom": {"ionisation_energy": 7.14, "electron_affinity": 2.93}, "gap": 4.21}, "one-shot HSE06": {"top": {"ionisation_energy": 7.88, "electron_affinity": 2.45}, "bottom": {"ionisation_energy": 7.88, "electron_affinity": 2.45}, "gap": 5.44}}, "about_the_sites": "Coordinations are Hoppe's effective ones, with their weighted bond lengths, and charges are Bader's. A vacancy's place is the undoped film's O site that is left over when the others are paired with the doped film's anions. Those often move so that two or more sites share the vacancy, and another of them, a few Å away, could then as well have been given.", "with_the_dopants": {"in the top layer": {"search": "PET-MAD relaxed 804 starts, of which 150 left the phase, and r²SCAN+rVV10 relaxed 4. Of PET-MAD's starts, 8 came from the forms that like dopants or hosts take. The others ended +0.00, +0.00 and +0.04 (out of the phase) eV from this one.", "r²SCAN+rVV10_change_in_the_bonds_far_from_them_A": 0.03, "that_change_in_each_layer_from_the_top_A": [0.5, 0.28, 0.1, 0.02, 0.02, 0.06], "solution_energy_eV_per_Sm": {"r²SCAN+rVV10": -0.784, "r²SCAN": -0.78, "PBEsol": -0.779, "LDA": -0.82, "one-shot HSE06": -0.85, "methods_agree_on_the_sign": "yes"}, "change_from_the_undoped_film_in_the_top's_vacuum_over_the_bottom's_eV": {"r²SCAN+rVV10": -0.59, "r²SCAN": -0.59, "PBEsol": -0.59, "LDA": -0.59}, "the_film's_own_edges_eV": {"r²SCAN+rVV10": {"top": {"ionisation_energy": 6.5, "electron_affinity": 2.28}, "bottom": {"ionisation_energy": 7.09, "electron_affinity": 2.87}, "gap": 4.22}, "one-shot HSE06": {"top": {"ionisation_energy": 7.27, "electron_affinity": 1.79}, "bottom": {"ionisation_energy": 7.86, "electron_affinity": 2.38}, "gap": 5.48}}, "r²SCAN+rVV10_sites": [{"what": "Sm", "depth_under_the_top_layer_A": -0.17, "coordination": 5.6, "bond_A": 2.309, "bader_charge_e": 2.14}, {"what": "Sm", "depth_under_the_top_layer_A": 0.06, "distances_to_those_before_A": [3.64], "coordination": 6.8, "bond_A": 2.378, "bader_charge_e": 2.16}, {"what": "O vacancy", "depth_under_the_top_layer_A": 0.78, "distances_to_those_before_A": [2.23, 4.05]}]}, "in the second layer": {"search": "PET-MAD relaxed 804 starts, of which 85 left the phase, and r²SCAN+rVV10 relaxed 3. Of PET-MAD's starts, 8 came from the forms that like dopants or hosts take. The others ended +0.11 and +0.19 eV from this one.", "r²SCAN+rVV10_change_in_the_bonds_far_from_them_A": 0.05, "that_change_in_each_layer_from_the_top_A": [0.53, 0.35, 0.13, 0.06, 0.03, 0.06], "solution_energy_eV_per_Sm": {"r²SCAN+rVV10": -0.567, "r²SCAN": -0.573, "PBEsol": -0.609, "LDA": -0.641, "one-shot HSE06": -0.635, "methods_agree_on_the_sign": "yes"}, "change_from_the_undoped_film_in_the_top's_vacuum_over_the_bottom's_eV": {"r²SCAN+rVV10": -1.15, "r²SCAN": -1.14, "PBEsol": -1.06, "LDA": -1.06}, "the_film's_own_edges_eV": {"r²SCAN+rVV10": {"top": {"ionisation_energy": 6.0, "electron_affinity": 2.03}, "bottom": {"ionisation_energy": 7.15, "electron_affinity": 3.17}, "gap": 3.98}, "one-shot HSE06": {"top": {"ionisation_energy": 6.75, "electron_affinity": 1.55}, "bottom": {"ionisation_energy": 7.89, "electron_affinity": 2.69}, "gap": 5.2}}, "r²SCAN+rVV10_sites": [{"what": "Sm", "depth_under_the_top_layer_A": 2.99, "coordination": 7.7, "bond_A": 2.377, "bader_charge_e": 2.16}, {"what": "Sm", "depth_under_the_top_layer_A": 3.04, "distances_to_those_before_A": [3.61], "coordination": 7.7, "bond_A": 2.362, "bader_charge_e": 2.15}, {"what": "O vacancy", "depth_under_the_top_layer_A": 0.8, "distances_to_those_before_A": [4.03, 4.23]}]}, "in the middle": {"search": "PET-MAD relaxed 716 starts, of which 641 left the phase, and r²SCAN+rVV10 relaxed 3. Of PET-MAD's starts, 11 came from the forms that like dopants or hosts take. The others ended -0.17 (out of the phase) and +0.00 eV from this one.", "r²SCAN+rVV10_change_in_the_bonds_far_from_them_A": 0.15, "that_change_in_each_layer_from_the_top_A": [0.11, 0.11, 0.32, 0.44, 0.21, 0.23], "solution_energy_eV_per_Sm": {"r²SCAN+rVV10": -0.134, "r²SCAN": -0.142, "PBEsol": -0.225, "LDA": -0.261, "one-shot HSE06": -0.219, "methods_agree_on_the_sign": "yes"}, "change_from_the_undoped_film_in_the_top's_vacuum_over_the_bottom's_eV": {"r²SCAN+rVV10": 0.06, "r²SCAN": 0.05, "PBEsol": 0.06, "LDA": 0.06}, "the_film's_own_edges_eV": {"r²SCAN+rVV10": {"top": {"ionisation_energy": 7.16, "electron_affinity": 2.96}, "bottom": {"ionisation_energy": 7.11, "electron_affinity": 2.9}, "gap": 4.2}, "one-shot HSE06": {"top": {"ionisation_energy": 7.9, "electron_affinity": 2.47}, "bottom": {"ionisation_energy": 7.85, "electron_affinity": 2.42}, "gap": 5.43}}, "r²SCAN+rVV10_sites": [{"what": "Sm", "depth_under_the_top_layer_A": 8.91, "coordination": 7.7, "bond_A": 2.372, "bader_charge_e": 2.16}, {"what": "Sm", "depth_under_the_top_layer_A": 5.97, "distances_to_those_before_A": [3.64], "coordination": 7.8, "bond_A": 2.375, "bader_charge_e": 2.16}, {"what": "O vacancy", "depth_under_the_top_layer_A": 8.3, "distances_to_those_before_A": [4.04, 4.26]}]}}, "r²SCAN+rVV10_structure_with_the_dopants_in_the_top_layer": {"cell_A": [[7.189, 0.0, 0.0], [3.595, 6.325, 0.0], [0.0, 0.0, 30.6]], "fractional_positions": {"O": "0.0942 0.2702 0.7719; 0.6608 0.7396 0.7662; 0.6651 0.2258 0.7652; 0.0589 0.7845 0.7589; 0.2814 0.9387 0.7167; 0.2800 0.4136 0.7111; 0.8095 0.4002 0.7091; 0.8892 0.6709 0.6775; 0.9619 0.0428 0.6690; 0.4429 0.6153 0.6659; 0.4852 0.0615 0.6650; 0.1048 0.2910 0.6292; 0.6202 0.2771 0.6215; 0.1200 0.7117 0.6133; 0.6399 0.7316 0.6118; 0.2566 0.9554 0.5778; 0.7752 0.9498 0.5700; 0.3146 0.3741 0.5658; 0.8129 0.3850 0.5654; 0.4454 0.6121 0.5270; 0.9505 0.6069 0.5254; 0.4666 0.0403 0.5160; 0.9824 0.0456 0.5158; 0.6107 0.2726 0.4780; 0.1136 0.2724 0.4771; 0.6502 0.7022 0.4682; 0.1493 0.7055 0.4680; 0.7830 0.9341 0.4296; 0.2849 0.9320 0.4291; 0.3164 0.3687 0.4195; 0.8145 0.3674 0.4195; 0.9541 0.5941 0.3807; 0.4536 0.5940 0.3806; 0.4835 0.0327 0.3719; 0.9846 0.0312 0.3718; 0.6204 0.2574 0.3317; 0.1195 0.2581 0.3317; 0.6524 0.6979 0.3235; 0.1545 0.6974 0.3232; 0.7932 0.9195 0.2860; 0.2932 0.9214 0.2855; 0.3204 0.3561 0.2775; 0.8190 0.3581 0.2775; 0.9599 0.5814 0.2351; 0.4585 0.5831 0.2349; 0.9898 0.0300 0.2284; 0.4949 0.0286 0.2281", "Sm": "0.4499 0.0920 0.7484; 0.4562 0.5886 0.7407", "Zr": "0.9567 0.5737 0.7412; 0.9651 0.1019 0.7405; 0.2897 0.9313 0.6472; 0.3048 0.4166 0.6442; 0.7809 0.4396 0.6427; 0.7900 0.9244 0.6371; 0.1276 0.7493 0.5462; 0.6280 0.2542 0.5453; 0.1320 0.2413 0.5452; 0.6339 0.7448 0.5441; 0.9684 0.5689 0.4489; 0.4662 0.5692 0.4484; 0.9662 0.0709 0.4483; 0.4632 0.0723 0.4483; 0.8029 0.8936 0.3532; 0.3034 0.8935 0.3527; 0.7988 0.3995 0.3513; 0.2994 0.3993 0.3510; 0.1347 0.2193 0.2591; 0.6378 0.2150 0.2589; 0.6349 0.7325 0.2552; 0.1356 0.7322 0.2551"}}, "notes_on_the_results": {"doubts": ["The film with the dopants in the middle is only metastable. Another, in which the bonds far from them change by 0.43 Å, lies 0.17 eV a cell lower in r²SCAN+rVV10. No barrier towards the lower film was calculated, so this one may only rest on a shoulder on the way there.", "The undoped film may have such a lower form too, whether or not its own record has found one, so this doesn't show that the dopants cause it."]}, "run_times": ["a crystal's r²SCAN+rVV10 relaxation in VASP, with steps from PET-MAD, 2 runs (12 atoms): 274 to 305 s each on 16 vCPUs (AMD EPYC).", "a search of the faces with the learned potential PET-MAD, 2 runs (72 atoms): 197 to 273 s each on 16 vCPUs (Intel Xeon).", "a film's r²SCAN+rVV10 relaxation in VASP, with steps from PET-MAD, 13 runs (71 to 72 atoms): 1,041 to 2,291 s each on 16 vCPUs (AMD EPYC, Intel Xeon).", "a search of the dopants' sites with the learned potential PET-MAD, 12 runs (71 atoms): 323 to 669 s each on 32 vCPUs (AMD EPYC, Intel Xeon).", "a search of the dopants' sites with the learned potential PET-MAD, 4 runs (71 atoms): 70 to 174 s each on 8 vCPUs (AMD EPYC, Intel Xeon).", "a film's single points in VASP, in r²SCAN+rVV10, r²SCAN, PBEsol and the LDA, with Bader's charges by critic2, 4 runs (71 to 72 atoms): 1,569 to 2,050 s each on 16 vCPUs (AMD EPYC, Intel Xeon).", "a film's one-shot HSE06 single point in VASP, after one in r²SCAN+rVV10, 4 runs (71 to 72 atoms): 983 to 2,061 s each on 32 vCPUs (AMD EPYC).", "a crystal's single points in VASP, in r²SCAN+rVV10, r²SCAN, PBEsol and the LDA, with Bader's charges by critic2 (12 atoms): 263 s on 8 vCPUs (AMD EPYC).", "a crystal's one-shot HSE06 single point in VASP, after one in r²SCAN+rVV10, 2 runs (12 atoms): 197 to 312 s each on 8 vCPUs (AMD EPYC).", "a crystal's r²SCAN+rVV10 relaxation in VASP, with steps from PET-MAD (40 atoms): 1,708 s on 32 vCPUs (AMD EPYC).", "a crystal's single points in VASP, in r²SCAN+rVV10, r²SCAN, PBEsol and the LDA, with Bader's charges by critic2 (40 atoms): 703 s on 32 vCPUs (Intel Xeon).", "a crystal's one-shot HSE06 single point in VASP, after one in r²SCAN+rVV10 (40 atoms): 706 s on 16 vCPUs (Intel Xeon).", "a crystal's single points in VASP, in r²SCAN+rVV10, r²SCAN, PBEsol and the LDA, with Bader's charges by critic2 (12 atoms): 179 s on 16 vCPUs (AMD EPYC)."]}